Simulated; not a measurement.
{"subject": "In₂O₃ with Al on 3.12% of the In sites (9.5×10²⁰ cm⁻³)", "series": ["Dopants on 3.12% of the In sites of In₂O₃ (9.5×10²⁰ cm⁻³)", "Al on In in In₂O₃"], "host": {"name": "In₂O₃", "space_group": "Ia-3", "conventional_vectors_ang": {"a": [0.0, 0.0, -10.157], "b": [0.0, 10.157, 0.0], "c": [10.157, 0.0, 0.0]}, "about": "Its lattice was relaxed beforehand in our DFT code, with r²SCAN.", "conduction_edge_at": "Γ", "valence_edge_at": "0.19 of the way from Γ to H"}, "cell": {"about": "One neutral dopant in a periodic cell with the undoped lattice, so the dopants form an ordered array, all of them substitutional, with no pairs, clusters or compensating defects. It doesn't show whether so much can be dissolved, or how much of it would be active in a real sample. In particular, one neutral dopant can't form a negative DX centre by taking another's electron.", "formula": "In31O48Al", "nearest_dopants_apart_ang": 10.2, "vectors_ang": [[10.157, 0.0, 0.0], [0.0, 10.157, 0.0], [0.0, 0.0, 10.157]]}, "structure": {"method": "r²SCAN in VASP 6.6.1 (our patched build), on a k-mesh of 3×3×3, through Γ, with our own optimiser. PBEsol first relaxed 12 starts with no symmetry in a cell of 80 atoms: the dopant on each of the 2 distinct sites, and on the best one or two, with its neighbours moved out or in, with a bond broken in either of two ways, and shaken. r²SCAN then relaxed the lowest few there, each with the symmetry that it nearly had, and the best once more with no symmetry and a bond stretched. A form with less symmetry is taken only if it's lower by about 0.03 eV. In r²SCAN, a dopant whose valence differs from the replaced atom's began with a moment, and unless one is given lost it, or was lower without it. A hybrid's own relaxation, which wasn't run, might trap a carrier that this leaves free.", "site": "In 8b, beside 6 O", "point_group": "-3", "keeps_the_site's_symmetry": true, "dopant's_move_ang": 0.0, "bonds_ang": ["O 1.986", "O 1.986", "O 1.986", "O 1.986", "O 1.986", "O 1.986"], "the_replaced_atom's_bonds_ang": ["O 2.183", "O 2.183", "O 2.183", "O 2.183", "O 2.183", "O 2.183"], "atoms_near_the_dopant_ang": ["Al 0.000 0.000 0.000", "O 0.814 -1.298 -1.264", "O 1.264 -0.814 1.298", "O 1.298 1.264 -0.814", "O -0.814 1.298 1.264", "O -1.264 0.814 -1.298", "O -1.298 -1.264 0.814", "In 2.141 0.031 -2.486", "In -2.486 2.141 0.031", "In -0.031 2.486 -2.141", "In -2.141 -0.031 2.486", "In 2.486 -2.141 -0.031", "In 0.031 -2.486 2.141", "In -2.853 -0.012 -2.511", "In 2.511 2.853 0.012", "In 0.012 2.511 2.853", "In 2.853 0.012 2.511", "In -2.511 -2.853 -0.012", "In -0.012 -2.511 -2.853", "O -0.962 -3.685 -1.352", "O 1.352 0.962 3.685", "O 3.685 1.352 0.962", "O 0.961 3.685 1.352", "O -1.352 -0.962 -3.685", "O -3.685 -1.352 -0.962", "O 0.957 1.426 -3.698", "O 3.698 -0.957 -1.426", "O 1.426 -3.698 0.957", "O -0.957 -1.426 3.698", "O -3.698 0.957 1.426", "O -1.426 3.698 -0.957"], "other_forms": [{"energy_over_it_eV": 0.22, "site": "In 24d, beside 6 O", "point_group": "2", "keeps_the_site's_symmetry": true, "dopant's_move_ang": 0.0, "bonds_ang": ["O 1.943", "O 1.943", "O 2.013", "O 2.013", "O 2.066", "O 2.066"]}], "notes": ["Another site or form lies close, and the other methods might prefer it."]}, "lattice_strain": {"method": "r²SCAN in VASP 6.6.1 (our patched build): the doped cell's stress, less the undoped cell's and corrected for the plane waves' cutoff and the forces left on its atoms, over the host's stiffness. This is the strain that would free the cell, to first order, averaged over the dopant's orientations. It includes the free carriers' own effect. The bands below are at the undoped lattice, and the gap's further change is the undoped host's under this strain, in r²SCAN.", "known_error": "Against measured lattices, for 17 dopants in Si, Ge, diamond, GaAs, GaSb and two oxides, the median error in the strain over the dopants' density was 0.25 Å³, or 9%, with every sign right, which passed our check. In those oxides, Nb's in SrTiO₃ was 1% too large, and Sn's in In₂O₃ 37% too small. It has no layered host.", "mean_linear_strain_percent": -0.385, "linear_strain_over_the_dopants'_density_ang3": -4.04, "gap's_further_change_eV": 0.066}, "bands": {"method": "Each method is a self-consistent run in VASP 6.6.1 (our patched build) on the structure above, with a Gaussian smearing of 0.08 eV and no spin–orbit coupling. Our own script unfolds its orbitals by projecting them on the host's Bloch states. A doped cell's band edge is where most of the weight of the host's edge state has gone, so the dopant's own states may lie in the gap beyond it. Where the dopant splits degenerate states, an edge or valley is the mean of those that fold onto one k-point of the cell. Changes are from the same cell with no dopant, and an edge's own shift is against the mean potential at the cores of the host's atoms beyond the dopant's neighbours. A share on an atom is that of the weight within all the atoms' spheres. Carriers count as free where over half of their orbital (or 35%, if that gives a whole number of them) lies on the host's few states nearest the edge, or nearly all on its nearest dozen, and the edge itself holds some. Two filled orbitals that share one such state evenly count as one. The plane waves reach 430 eV, with the PAW files Al_GW, In_d_GW and O_GW. The array folds host states near the conduction edge onto each other, and the dopant's self-consistent potential mixes them. The scattering potential is the root-mean-square matrix element between those that first become nearly level, about 1.21 eV from the edge and 0.62 Å⁻¹ apart, times the cell's volume. Where a second band is nearly level at the same wavevector, the mean includes the element with it too, which may be zero by symmetry. In the Born approximation the rate of scattering between them goes as its square. It isn't a mobility, and says nothing of scattering between other states. It's left out where the dopant mixes them strongly with further levels.", "known_error": "For 11 isovalent dopants in tetrahedral hosts and In₂O₃, HSE06's change of gap, with the lattice free, always had the measured sign, and a median error of 0.02 eV, or 18% (15 to 34% in the meta-GGAs). It missed our check on the differences between one host's dopants. In our tests on F in ZnO and Al in Si, a cutoff of 620 eV with finer grids moved the meta-GGAs' change of gap, Fermi level and mass by at most 1%. For Al in 54 atoms of Si, a finer k-mesh moved HSE06's by 3%, 1% and under 1%. The array's shape matters. For 147 dopants in two shapes of cell, scaled to one concentration, r²SCAN's change of gap differed by a median of 0.012 eV (28% of it), and for one in ten by over 0.04 eV, or more than its own size. ", "HSE06, a screened hybrid": {"k_mesh": "2×2×2, shifted off Γ", "spin": "It was run without spin.", "outcome": "It gives no free carriers.", "undoped_gap_eV": 2.587, "gap_change_eV": -0.007, "conduction_edge": {"shift_eV": 0.02, "weight_kept_percent": 100, "on_the_dopant_percent": 0.8}, "valence_edge": {"shift_eV": 0.027, "weight_kept_percent": 93, "on_the_dopant_percent": 0.1, "split_between": [{"shift_eV": -0.229, "weight_percent": 7}, {"shift_eV": 0.036, "weight_percent": 88}]}, "gap_between_the_cell's_filled_and_empty_bands_at_the_k_points_run_eV": 2.564, "conduction_band_at_the_level_that_one_electron_for_each_dopant_would_reach": {"slope_over_the_undoped_band's": 0.99, "with_only_the_seven_nearest_put_down_to_the_array": 0.99, "with_the_array's_own_slowing": 0.98, "weight_kept_percent": 99, "on_the_dopant_percent": 0.5, "mostly_in_its_shell": "s", "on_the_replaced_atom_when_undoped_percent": 1.7}, "scattering_potential_for_electrons_eV_ang3": 25.0}, "r²SCAN, a meta-GGA": {"k_mesh": "3×3×3, through Γ", "spin": "It was run without spin.", "outcome": "It gives no free carriers.", "undoped_gap_eV": 1.647, "gap_change_eV": -0.002, "conduction_edge": {"shift_eV": 0.021, "weight_kept_percent": 100, "on_the_dopant_percent": 0.7}, "valence_edge": {"shift_eV": 0.023, "weight_kept_percent": 93, "on_the_dopant_percent": 0.1, "split_between": [{"shift_eV": -0.232, "weight_percent": 7}, {"shift_eV": 0.032, "weight_percent": 88}]}, "gap_between_the_cell's_filled_and_empty_bands_at_the_k_points_run_eV": 1.632, "conduction_band_at_the_level_that_one_electron_for_each_dopant_would_reach": {"slope_over_the_undoped_band's": 0.98, "with_only_the_seven_nearest_put_down_to_the_array": 0.98, "with_the_array's_own_slowing": 0.98, "weight_kept_percent": 99, "on_the_dopant_percent": 0.5, "on_the_replaced_atom_when_undoped_percent": 1.8}, "scattering_potential_for_electrons_eV_ang3": 22.0}, "TASK, a meta-GGA made for band gaps": {"k_mesh": "3×3×3, through Γ", "spin": "It was run without spin.", "outcome": "It gives no free carriers.", "undoped_gap_eV": 2.672, "gap_change_eV": -0.005, "conduction_edge": {"shift_eV": 0.019, "weight_kept_percent": 100, "on_the_dopant_percent": 0.6}, "valence_edge": {"shift_eV": 0.024, "weight_kept_percent": 93, "on_the_dopant_percent": 0.1, "split_between": [{"shift_eV": -0.243, "weight_percent": 7}, {"shift_eV": 0.035, "weight_percent": 88}]}, "gap_between_the_cell's_filled_and_empty_bands_at_the_k_points_run_eV": 2.654, "conduction_band_at_the_level_that_one_electron_for_each_dopant_would_reach": {"slope_over_the_undoped_band's": 0.98, "with_only_the_seven_nearest_put_down_to_the_array": 0.98, "with_the_array's_own_slowing": 0.98, "weight_kept_percent": 99, "on_the_dopant_percent": 0.4, "on_the_replaced_atom_when_undoped_percent": 1.7}, "scattering_potential_for_electrons_eV_ang3": 29.0}, "LAK, a meta-GGA made for gaps and bonding": {"k_mesh": "3×3×3, through Γ", "spin": "It was run without spin.", "outcome": "It gives no free carriers.", "undoped_gap_eV": 1.913, "gap_change_eV": -0.011, "conduction_edge": {"shift_eV": 0.015, "weight_kept_percent": 100, "on_the_dopant_percent": 0.8}, "valence_edge": {"shift_eV": 0.026, "weight_kept_percent": 93, "on_the_dopant_percent": 0.1, "split_between": [{"shift_eV": -0.213, "weight_percent": 8}, {"shift_eV": 0.037, "weight_percent": 87}]}, "gap_between_the_cell's_filled_and_empty_bands_at_the_k_points_run_eV": 1.886, "conduction_band_at_the_level_that_one_electron_for_each_dopant_would_reach": {"slope_over_the_undoped_band's": 0.99, "with_only_the_seven_nearest_put_down_to_the_array": 0.99, "with_the_array's_own_slowing": 0.98, "weight_kept_percent": 99, "on_the_dopant_percent": 0.5, "mostly_in_its_shell": "s", "on_the_replaced_atom_when_undoped_percent": 1.8}, "scattering_potential_for_electrons_eV_ang3": 22.0}, "agreement": "The methods agree on the number of free carriers. At the undoped lattice the gap changes by no more than 0.01 eV in HSE06, r²SCAN and TASK, and narrows in LAK."}, "run_times": ["PBEsol relaxation of a doped cell in VASP, 12 runs (80 atoms): 305 to 844 s each on 8 vCPUs (AMD EPYC, Intel Xeon).", "r²SCAN relaxation of a doped cell in VASP, 5 runs (80 atoms): 933 to 4,212 s each on 32 vCPUs (AMD EPYC, Intel Xeon).", "r²SCAN bands of the doped cell in VASP (80 atoms): 1,200 s on 32 vCPUs (AMD EPYC).", "r²SCAN bands of the undoped cell in VASP (80 atoms): 659 s on 32 vCPUs (AMD EPYC).", "TASK bands of the doped cell in VASP (80 atoms): 5,975 s on 32 vCPUs (AMD EPYC).", "the undoped cell's bands in VASP, with no result: 1,878 s on 32 vCPUs (Intel Xeon).", "TASK bands of the undoped cell in VASP (80 atoms): 966 s on 32 vCPUs (AMD EPYC).", "LAK bands of the doped cell in VASP (80 atoms): 1,864 s on 32 vCPUs (Intel Xeon).", "LAK bands of the undoped cell in VASP (80 atoms): 661 s on 32 vCPUs (Intel Xeon).", "HSE06 bands of the doped cell in VASP (80 atoms): 6,300 s on 32 vCPUs (Intel Xeon).", "HSE06 bands of the undoped cell in VASP (80 atoms): 4,072 s on 32 vCPUs (AMD EPYC).", "r²SCAN stress of the doped cell in VASP (80 atoms): 2,575 s on 16 vCPUs (AMD EPYC).", "r²SCAN stress of the undoped cell in VASP (80 atoms): 1,470 s on 16 vCPUs (AMD EPYC)."]}